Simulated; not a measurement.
{"material": "ZrO2, as a (111) film at +2% biaxial strain", "series": ["Fluorite oxides, in a cell of 32 formula units, as a (111) film at +2% strain: the host changes", "ZrO2, in a cell of 32 formula units, as a film at +2% strain: the film's plane changes", "ZrO2, in a cell of 32 formula units, as a (111) film: the strain changes"], "method": "Plane-wave PAW DFT in our DFT code, with static nuclei, in a neutral periodic cell of 32 formula units, Zr32O64. Structures were searched with the learned potential PET-MAD, which also proposed the steps, and relaxed on r²SCAN+rVV10's forces at the k-point (¼, ¼, ¼). Values in r²SCAN, PBEsol and LDA are each relaxed again in that functional, on its own lattice, and HSE06's are single points on the r²SCAN+rVV10 structures. Energies, gaps and charges are taken on four k-points that include Γ, after a search for lower electronic states, which also tries spin in the main method, and in the others if the gap is narrow. A gap is between the last filled and the first empty level there, a defect's included. The smooth cutoff is centred at 570 eV, or 510 eV in HSE06. The film is a bulk cell with no surfaces, whose plane is held at this strain from the same composition's stress-free polar phase (positive is tensile). It can stretch and shear out of that plane. The polar phase's long axis is a, its polar and spacer layers alternate along b, and its polar axis is c. Space groups are those of the pure oxides. Each phase was tested for a plateau by relaxing its atoms further, towards 0.001 eV/Å, and then its cell if they moved, and any fall of over 0.5 meV per formula unit was kept. Coordinations are Hoppe's effective ones, with their weighted bond lengths. Each rival phase is clamped to the same plane, in the lowest of the orientations that fit it best. The polar phase has the film's named orientation, and is listed again in its own lowest one, which is the fair match for its rivals. Lattices are in the first one's axes. The other methods keep the main one's orientations, which needn't be their lowest, as the functionals differ in how far they favour a denser one. A phase that wasn't found may last in an orientation that fits less well. Two cells' levels are lined up by the mean electrostatic potential at their O atoms. There is no vibrational, surface or interface energy.", "known_errors": ["The checks against measurements give mean differences, for r²SCAN+rVV10 unless another method is named. Our marks were set beforehand. A value's is in brackets, and changes between compositions or stresses have to be within 50% of their size, with 80% going the right way.", "The polar phase's lattice constants, against measured ones of HfO2 with Ce, Y or Zr and of ZrO2: 0.6% off on 16 values (mark 1%). This met our marks.", "The HSE06 gap, against a film of Hf0.5Zr0.5O2: 6% too high on 1 value (mark 10%). This met our marks.", "The tetragonal phase's energy over the monoclinic's at 0 K, against the heats of that change in hot HfO2 and ZrO2: 28% too high on 2 values (mark 30%); the change is 98% off. This missed our marks.", "Whether the dopants with which one lab found a high remanent polarisation (Y, La, Sr, Ba, Nd, Sm and Er) favour polar over monoclinic HfO2, at 6.25%, more than those with a low one (Al, Ga, In, Mg, Co and Ni): 42 of 42 pairs go the right way. This met our marks. The order within either group wasn't tested.", "Which way HfO2's phases move with more Y, Sr, Ba, Mg or Ce, against experiment: 5 of 6 go the right way. This met our marks. The wrong one is Mg's.", "Other dopants weren't checked, nor the effects of vacancies or strain.", "VASP's r²SCAN+rVV10 differs by 6% on 23 energies (of 36 meV per formula unit on average).", "In undoped crystals, on 33 energies (of 47 meV per formula unit on average), the differences from the RPA are 6% for r²SCAN+rVV10, 33% for r²SCAN, 13% for PBEsol, 35% for LDA and 50% for HSE06.", "A doped cell's stress-free phases are searched twice, the second time harder. So a lower form may remain.", "Another quasi-random arrangement of the dopants changed 84 energies between phases by 24% on average, and 28 meV per formula unit at most."], "energy_over_the_polar_phase_meV_per_formula_unit": {"monoclinic (P2₁/c)": {"r²SCAN+rVV10": -13.9, "r²SCAN": -16.3, "PBEsol": -21.0, "LDA": -15.9, "HSE06": -16.4, "methods_agree_on_the_sign": "yes"}, "antipolar orthorhombic (Pbca)": {"r²SCAN+rVV10": -2.2, "r²SCAN": 3.1, "PBEsol": -0.9, "LDA": -4.2, "HSE06": 6.4, "methods_agree_on_the_sign": "no"}, "tetragonal (P4₂/nmc)": {"r²SCAN+rVV10": 19.9, "r²SCAN": 21.9, "PBEsol": 19.9, "LDA": 10.3, "HSE06": 24.1, "methods_agree_on_the_sign": "yes"}, "best-oriented polar": {"r²SCAN+rVV10": 0.0, "r²SCAN": 0.0, "PBEsol": 0.0, "LDA": 0.0, "HSE06": 0.0, "methods_agree_on_the_sign": "too close to tell"}}, "lowest_of_these": {"r²SCAN+rVV10": "monoclinic", "r²SCAN": "monoclinic", "PBEsol": "monoclinic", "LDA": "monoclinic", "HSE06": "monoclinic"}, "changes": {"from": "ZrO2, as a (111) film at 0% biaxial strain", "the monoclinic (P2₁/c) phase's energy over that of the polar phase in the film's named orientation, in meV per formula unit": {"methods_agree_on_the_sign": "yes", "note": "In the other case a cell that this rests on has partly collapsed towards another phase or variant."}, "the antipolar orthorhombic (Pbca) phase's energy over that of the polar phase in the film's named orientation, in meV per formula unit": {"r²SCAN+rVV10": 11.0, "r²SCAN": 12.3, "PBEsol": 9.7, "LDA": 8.5, "HSE06": 12.8, "methods_agree_on_the_sign": "yes"}, "the tetragonal (P4₂/nmc) phase's energy over that of the polar phase in the film's named orientation, in meV per formula unit": {"r²SCAN+rVV10": -7.9, "r²SCAN": -9.1, "PBEsol": -7.2, "LDA": -2.3, "HSE06": -8.4, "methods_agree_on_the_sign": "yes"}, "the best-oriented polar phase's energy over that of the polar phase in the film's named orientation, in meV per formula unit": {"r²SCAN+rVV10": 0.0, "r²SCAN": 0.0, "PBEsol": 0.0, "LDA": 0.0, "HSE06": 0.0, "methods_agree_on_the_sign": "too close to tell"}, "the polar phase's gap, in eV": {"r²SCAN+rVV10": -0.02, "r²SCAN": 0.01, "PBEsol": -0.01, "LDA": -0.04, "HSE06": -0.02, "methods_agree_on_the_sign": "too close to tell"}, "the polar phase's last filled and first empty levels, in eV": {"HSE06": [0.0, -0.01]}}, "phases": {"polar orthorhombic (Pca2₁)": {"search": "PET-MAD relaxed 1 start, of which 1 kept this phase, and r²SCAN+rVV10 refined 1.", "r²SCAN+rVV10": {"a_b_c_A": [5.321, 5.101, 5.115], "angles_deg": [91.5, 91.4, 91.3], "volume_per_cation_site_A3": 34.68, "by_element": {"Zr": {"coordination": 6.6, "bond_A": 2.155, "bader_charge_e": 2.69}, "O": {"coordination": 3.4, "bond_A": 2.154, "bader_charge_e": -1.35}}, "mean_anion_shifts_from_fluorite_A": {"tetragonal_along_a": 0.368, "polar_along_c": 0.263, "antipolar_along_c": 0.259}, "mean_stress_in_the_plane_GPa": 6.2}, "r²SCAN": {"a_b_c_A": [5.337, 5.112, 5.128], "angles_deg": [91.5, 91.4, 91.3]}, "PBEsol": {"a_b_c_A": [5.305, 5.09, 5.101], "angles_deg": [91.5, 91.4, 91.3]}, "LDA": {"a_b_c_A": [5.259, 5.056, 5.062], "angles_deg": [91.5, 91.4, 91.3]}, "gap_eV": {"r²SCAN+rVV10": 4.38, "r²SCAN": 4.41, "PBEsol": 3.86, "LDA": 3.86, "HSE06": 5.5}}, "monoclinic (P2₁/c)": {"search": "PET-MAD relaxed 3 starts, of which 3 kept this phase, and r²SCAN+rVV10 refined 3.", "r²SCAN+rVV10": {"a_b_c_A": [5.131, 5.342, 4.973], "angles_deg": [90.3, 95.3, 90.7], "volume_per_cation_site_A3": 33.93, "by_element": {"Zr": {"coordination": 6.7, "bond_A": 2.141, "bader_charge_e": 2.68}, "O": {"coordination": 3.4, "bond_A": 2.138, "bader_charge_e": -1.34}}, "mean_stress_in_the_plane_GPa": -1.8}, "r²SCAN": {"a_b_c_A": [5.151, 5.352, 4.986], "angles_deg": [90.3, 95.3, 90.7]}, "PBEsol": {"a_b_c_A": [5.118, 5.334, 4.957], "angles_deg": [90.3, 95.3, 90.7]}, "LDA": {"a_b_c_A": [5.071, 5.3, 4.921], "angles_deg": [90.2, 95.4, 90.7]}, "gap_eV": {"r²SCAN+rVV10": 4.41, "r²SCAN": 4.4, "PBEsol": 3.83, "LDA": 3.85, "HSE06": 5.51}, "last_filled_and_first_empty_levels'_shifts_from_the_polar_phase_eV": {"HSE06": [-0.21, -0.2]}}, "antipolar orthorhombic (Pbca)": {"search": "PET-MAD relaxed 6 starts, of which 6 kept this phase, and r²SCAN+rVV10 refined 3.", "r²SCAN+rVV10": {"a_b_c_A": [5.307, 5.086, 5.121], "angles_deg": [91.6, 91.5, 91.6], "volume_per_cation_site_A3": 34.52, "by_element": {"Zr": {"coordination": 6.8, "bond_A": 2.164, "bader_charge_e": 2.69}, "O": {"coordination": 3.4, "bond_A": 2.163, "bader_charge_e": -1.35}}, "mean_stress_in_the_plane_GPa": 8.0}, "r²SCAN": {"a_b_c_A": [5.318, 5.098, 5.135], "angles_deg": [91.6, 91.5, 91.6]}, "PBEsol": {"a_b_c_A": [5.293, 5.075, 5.108], "angles_deg": [91.6, 91.5, 91.6]}, "LDA": {"a_b_c_A": [5.253, 5.04, 5.067], "angles_deg": [91.6, 91.4, 91.6]}, "gap_eV": {"r²SCAN+rVV10": 4.19, "r²SCAN": 4.18, "PBEsol": 3.66, "LDA": 3.69, "HSE06": 5.31}, "last_filled_and_first_empty_levels'_shifts_from_the_polar_phase_eV": {"HSE06": [-0.07, -0.26]}}, "tetragonal (P4₂/nmc)": {"search": "PET-MAD relaxed 3 starts, of which 3 kept this phase, and r²SCAN+rVV10 refined 1.", "r²SCAN+rVV10": {"a_b_c_A": [5.249, 5.114, 5.115], "angles_deg": [91.3, 92.2, 92.0], "volume_per_cation_site_A3": 34.27, "by_element": {"Zr": {"coordination": 6.3, "bond_A": 2.149, "bader_charge_e": 2.69}, "O": {"coordination": 3.2, "bond_A": 2.148, "bader_charge_e": -1.35}}, "mean_stress_in_the_plane_GPa": 4.3}, "r²SCAN": {"a_b_c_A": [5.268, 5.126, 5.126], "angles_deg": [91.4, 92.2, 91.9]}, "PBEsol": {"a_b_c_A": [5.227, 5.103, 5.103], "angles_deg": [91.3, 92.3, 92.1]}, "LDA": {"a_b_c_A": [5.169, 5.066, 5.068], "angles_deg": [91.3, 92.4, 92.3]}, "gap_eV": {"r²SCAN+rVV10": 4.57, "r²SCAN": 4.56, "PBEsol": 3.99, "LDA": 3.98, "HSE06": 5.68}, "last_filled_and_first_empty_levels'_shifts_from_the_polar_phase_eV": {"HSE06": [-0.21, -0.03]}}, "best-oriented polar": {"search": "PET-MAD relaxed 6 starts, of which 6 kept this phase, and r²SCAN+rVV10 refined 2.", "r²SCAN+rVV10": {"a_b_c_A": [5.321, 5.101, 5.115], "angles_deg": [91.5, 91.4, 91.3], "volume_per_cation_site_A3": 34.68, "by_element": {"Zr": {"coordination": 6.6, "bond_A": 2.155, "bader_charge_e": 2.69}, "O": {"coordination": 3.4, "bond_A": 2.154, "bader_charge_e": -1.35}}, "mean_stress_in_the_plane_GPa": 6.2}, "r²SCAN": {"a_b_c_A": [5.337, 5.112, 5.128], "angles_deg": [91.5, 91.4, 91.3]}, "PBEsol": {"a_b_c_A": [5.305, 5.09, 5.101], "angles_deg": [91.5, 91.4, 91.3]}, "LDA": {"a_b_c_A": [5.259, 5.056, 5.062], "angles_deg": [91.5, 91.4, 91.3]}, "gap_eV": {"r²SCAN+rVV10": 4.38, "r²SCAN": 4.41, "PBEsol": 3.86, "LDA": 3.86, "HSE06": 5.5}, "last_filled_and_first_empty_levels'_shifts_from_the_polar_phase_eV": {"HSE06": [0.0, 0.0]}}, "non-polar orthorhombic (Pbcn)": {"not_found": "It wasn't found without stress, so it wasn't tried as a film."}}, "r²SCAN+rVV10_structure_of_the_polar_phase": {"cell_A": [[10.64, -0.123, -0.14], [-0.113, 10.201, -0.14], [-0.113, -0.123, 10.229]], "fractional_positions": {"Zr": "0.0153 0.0097 0.9996; 0.0152 0.0097 0.4996; 0.9859 0.2425 0.2519; 0.9859 0.2425 0.7519; 0.0152 0.5097 0.9996; 0.0153 0.5097 0.4996; 0.9859 0.7425 0.2519; 0.9859 0.7425 0.7519; 0.2343 0.0056 0.2491; 0.2342 0.0056 0.7492; 0.2646 0.2422 0.9994; 0.2646 0.2422 0.4994; 0.2343 0.5056 0.2492; 0.2343 0.5056 0.7491; 0.2646 0.7422 0.9994; 0.2646 0.7422 0.4994; 0.5153 0.0097 0.9996; 0.5153 0.0097 0.4996; 0.4859 0.2425 0.2519; 0.4859 0.2425 0.7519; 0.5153 0.5097 0.9996; 0.5153 0.5097 0.4996; 0.4859 0.7425 0.2519; 0.4859 0.7425 0.7519; 0.7343 0.0056 0.2492; 0.7343 0.0056 0.7491; 0.7646 0.2422 0.9994; 0.7646 0.2422 0.4993; 0.7342 0.5056 0.2491; 0.7343 0.5056 0.7492; 0.7646 0.7422 0.9994; 0.7646 0.7422 0.4994", "O": "0.1390 0.1405 0.1257; 0.1132 0.1402 0.3750; 0.1390 0.1405 0.6257; 0.1132 0.1402 0.8750; 0.0669 0.4054 0.1744; 0.1809 0.4056 0.4256; 0.0669 0.4054 0.6744; 0.1809 0.4056 0.9256; 0.1390 0.6405 0.1257; 0.1132 0.6402 0.3750; 0.1390 0.6405 0.6257; 0.1132 0.6402 0.8750; 0.0669 0.9054 0.1744; 0.1809 0.9056 0.4256; 0.0669 0.9054 0.6744; 0.1809 0.9056 0.9256; 0.3880 0.1075 0.1251; 0.3635 0.1069 0.3758; 0.3880 0.1075 0.6251; 0.3635 0.1069 0.8758; 0.3182 0.3420 0.1776; 0.4304 0.3418 0.4268; 0.3182 0.3420 0.6776; 0.4304 0.3418 0.9268; 0.3880 0.6075 0.1251; 0.3635 0.6069 0.3758; 0.3880 0.6075 0.6251; 0.3635 0.6069 0.8758; 0.3182 0.8420 0.1776; 0.4304 0.8418 0.4268; 0.3182 0.8420 0.6776; 0.4304 0.8418 0.9268; 0.6390 0.1405 0.1257; 0.6132 0.1402 0.3750; 0.6390 0.1405 0.6257; 0.6132 0.1402 0.8750; 0.5669 0.4054 0.1744; 0.6809 0.4056 0.4256; 0.5669 0.4054 0.6743; 0.6809 0.4056 0.9256; 0.6390 0.6405 0.1257; 0.6132 0.6402 0.3750; 0.6390 0.6405 0.6257; 0.6132 0.6402 0.8750; 0.5669 0.9054 0.1744; 0.6809 0.9056 0.4256; 0.5669 0.9054 0.6744; 0.6809 0.9056 0.9256; 0.8880 0.1075 0.1251; 0.8635 0.1069 0.3758; 0.8880 0.1075 0.6251; 0.8635 0.1069 0.8758; 0.8182 0.3420 0.1776; 0.9304 0.3418 0.4268; 0.8182 0.3420 0.6776; 0.9304 0.3418 0.9268; 0.8880 0.6075 0.1251; 0.8635 0.6069 0.3758; 0.8880 0.6075 0.6251; 0.8635 0.6069 0.8758; 0.8182 0.8420 0.1776; 0.9304 0.8418 0.4268; 0.8182 0.8420 0.6776; 0.9304 0.8418 0.9268"}}, "run_times": ["one phase's search with PET-MAD, and its r²SCAN+rVV10 relaxations in our DFT code, 5 runs (96 atoms): 53 to 155 s each on 4 vCPUs (AMD EPYC).", "tighter r²SCAN+rVV10 relaxations of the phases in our DFT code, 6 runs (96 atoms): 35 to 71 s each on 8 vCPUs (AMD EPYC, Intel Xeon).", "one phase's r²SCAN+rVV10 relaxations in our DFT code as a clamped film, with starts and steps from PET-MAD, 5 runs (96 atoms): 60 to 188 s each on 4 vCPUs (AMD EPYC).", "r²SCAN+rVV10 single points in our DFT code, with a search for lower electronic states and Bader charges (96 atoms): 472 s on 16 vCPUs (AMD EPYC).", "the phases, bands and saddle relaxed again in r²SCAN, in our DFT code, with steps from PET-MAD (96 atoms): 1,352 s on 8 vCPUs (AMD EPYC).", "tighter r²SCAN relaxations of the phases in our DFT code (96 atoms): 182 s on 8 vCPUs (AMD EPYC).", "r²SCAN single points in our DFT code, with a search for lower electronic states (96 atoms): 206 s on 16 vCPUs (AMD EPYC).", "the phases, bands and saddle relaxed again in PBEsol, in our DFT code, with steps from PET-MAD (96 atoms): 544 s on 8 vCPUs (AMD EPYC).", "tighter PBEsol relaxations of the phases in our DFT code (96 atoms): 169 s on 8 vCPUs (AMD EPYC).", "PBEsol single points in our DFT code, with a search for lower electronic states (96 atoms): 57 s on 16 vCPUs (AMD EPYC).", "the phases, bands and saddle relaxed again in LDA, in our DFT code, with steps from PET-MAD (96 atoms): 1,016 s on 8 vCPUs (AMD EPYC).", "tighter LDA relaxations of the phases in our DFT code (96 atoms): 303 s on 8 vCPUs (Intel Xeon).", "LDA single points in our DFT code, with a search for lower electronic states (96 atoms): 60 s on 16 vCPUs (AMD EPYC).", "HSE06 single points in our DFT code, with a search for lower electronic states (96 atoms): 56 s on one H200.", "r²SCAN+rVV10 single points in our DFT code, with a search for lower electronic states (96 atoms): 74 s on 16 vCPUs (AMD EPYC).", "HSE06 single points in our DFT code, with a search for lower electronic states (96 atoms): 50 s on one H100."]}